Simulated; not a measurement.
{"material": "amorphous La₅₇Ti₄₃ oxide", "nominal_atomic_percent": {"La": 20.99, "O": 63.17, "Ti": 15.84}, "how_its_cells_were_made": "The learned potential PET-MAD-S 1.6 cooled 6 melts of about 101 atoms (starting temperature 3600 to 4100 K) at 79 to 91 K/ps, with its pressure corrected to DFT's, to 45% of their starting temperature, and then to 300 K in a few ps. VASP, in r²SCAN+rVV10 without spin, then relaxed each glass's atoms and volume at 0 K. Springs kept the hot anions from pairing. So fast a quench leaves more disorder than a real glass has, and the composition may really crystallise or unmix.", "cell": "Number 5 of 6. One cell's values scatter about the glass's.", "atoms_in_the_cell": {"La": 22, "O": 65, "Ti": 16}, "structure": {"method": "A learned potential's quench, last relaxed in r²SCAN+rVV10 by our DFT code.", "cubic_cell_side_angstrom": 11.313, "positions_angstrom": {"La": [[7.07, 9.7, 2.04], [6.6, 3.84, 3.64], [8.9, 1.57, 1.79], [4.34, 7.94, 3.94], [0.17, 7.19, 8.37], [8.19, 9.24, 7.53], [2.36, 1.76, 5.13], [1.35, 4.12, 7.19], [1.37, 0.89, 1.19], [1.44, 7.5, 0.98], [10.4, 9.97, 11.06], [0.26, 4.21, 11.01], [1.03, 6.63, 4.53], [3.61, 4.7, 9.91], [10.94, 0.4, 7.73], [5.38, 1.63, 11.09], [5.77, 2.46, 7.5], [9.32, 6.24, 2.31], [3.15, 4.42, 2.45], [9.31, 4.35, 5.93], [6.65, 5.85, 8.09], [10.59, 9.97, 4.12]], "O": [[5.95, 7.7, 6.35], [1.61, 2.46, 3.02], [4.25, 1.1, 6.45], [10.93, 7.86, 2.93], [9.22, 10.67, 9.06], [4.75, 9.53, 2.3], [8.06, 5.37, 10.18], [4.54, 9.21, 8.76], [6.68, 7.85, 3.52], [5.71, 9.69, 11.25], [0.22, 5.07, 2.84], [2.08, 9.78, 1.47], [7.46, 2.11, 5.31], [10.74, 11.07, 1.89], [9.32, 3.41, 3.47], [8.36, 6.68, 6.83], [2.56, 4.36, 4.94], [7.89, 3.83, 7.74], [6.67, 0.9, 9.23], [3.76, 4.15, 7.35], [4.51, 2.53, 3.67], [7.48, 4.84, 1.58], [10.92, 2.7, 1.43], [0.95, 11.25, 5.64], [1.62, 8.81, 4.8], [5.95, 3.91, 9.73], [8.68, 8.67, 5.1], [8.21, 5.73, 4.36], [9.35, 1.91, 8.66], [2.34, 8.26, 7.8], [3.45, 6.7, 5.97], [3.91, 0.62, 1.42], [3.6, 0.03, 4.19], [10.35, 4.36, 8.92], [11.28, 9.18, 6.98], [6.43, 1.4, 2.02], [5.56, 6.44, 11.15], [3.12, 11.02, 10.5], [2.01, 2.54, 10.77], [2.66, 6.79, 2.81], [2.06, 10.8, 8.18], [10.39, 6.38, 0.05], [9.24, 11.14, 6.1], [1.04, 8.75, 10.1], [8.43, 8.06, 0.79], [2.17, 5.3, 0.47], [8.29, 2.55, 10.86], [3.85, 9.46, 6.08], [0.41, 0.38, 10.26], [3.96, 2.02, 9.21], [8.35, 11.22, 0.19], [1.4, 1.99, 7.96], [9.62, 8.11, 9.39], [3.49, 8.38, 11.01], [6.05, 11.1, 4.13], [5.95, 4.45, 5.99], [0.02, 3.09, 5.21], [6.58, 10.85, 6.52], [4.95, 3.86, 0.83], [11.22, 5.8, 6.4], [7.06, 7.89, 9.44], [4.82, 5.43, 3.87], [1.54, 5.38, 9.09], [8.54, 11.17, 3.49], [4.51, 6.69, 8.66]], "Ti": [[8.78, 3.61, 9.29], [7.53, 7.31, 5.14], [4.22, 7.93, 7.34], [3.75, 9.97, 0.83], [8.32, 0.82, 9.84], [4.15, 5.01, 5.67], [11.19, 3.35, 3.29], [7.75, 0.34, 5.15], [4.86, 10.94, 5.67], [2.6, 9.48, 9.38], [6.4, 4.87, 0.1], [4.87, 0.88, 3.02], [1.67, 9.65, 6.39], [8.72, 7.12, 10.56], [2.32, 1.24, 9.4], [5.36, 8.24, 10.23]]}}, "density": {"method": "The volume that VASP's r²SCAN+rVV10 gave after the learned potential's quench.", "known_error": "It was 4% from the measured density (root mean square) in 45 oxide glasses and dense films.", "g_per_cm3": 5.58}, "thermal_conductivity": {"method": "Calculated by the harmonic theory of Allen and Feldman, in r²SCAN+rVV10 without spin, by our plane-wave PAW DFT code. That relaxed the cell's atoms again at its volume, to 0.003 eV/Å, and found its force constants by perturbation theory, at 500 eV and Γ. They were interpolated to 4×4×4 wavevectors, with the long-ranged forces of the Born charges. A mode's diffusivity sums its couplings to the others by the heat flux, and we gave that sum's delta function a Gaussian's standard deviation of 0.97 meV, which is four spacings of the lower half of the modes. The modes have Bose–Einstein statistics, and the structure is frozen at every temperature. Anharmonicity, the long free paths of sound waves, any electrons' heat and a film's interfaces are left out.", "known_error": "It usually reads low, and it failed its check on films. For about 55 bulk oxide glasses at room temperature, it gave a median 0.8 of the measured value, and 0.65 to 1.1 for eight in ten. About a quarter of those were measured as diffusivities, which we multiplied by our own heat capacities. For 19 oxide and nitride films the median was 0.8 too, but that range was 0.5 to 1.6, and it predicted the changes between one laboratory's films no better than assuming none. In–Zn and In–Ga–Zn oxides read 0.45 to 0.75, and no oxide of Hf or Zr could be checked. Other temperatures are nearly unchecked, and the cold values can be much lower still, as Si₃N₄'s was at 100 K.", "cautions": ["Some of these results are doubtful; see the notes after them."], "at_300_k_w_per_m_k": 0.808, "along_x_y_and_z_at_300_k_w_per_m_k": [0.833, 0.784, 0.806], "by_temperature_w_per_m_k": {"100 K": 0.408, "150 K": 0.56, "200 K": 0.672, "250 K": 0.752, "300 K": 0.808, "400 K": 0.877, "500 K": 0.914, "600 K": 0.937}, "notes_on_the_results": {"cautions": ["In this cell, some interpolated modes away from Γ are imaginary, and are left out."]}}, "dielectric_response": {"method": "Perturbation theory in r²SCAN+rVV10 by our DFT code, on a shifted 2×2×2 mesh, with the ions' part from the harmonic modes at Γ. One soft mode can dominate that part in a cell.", "known_error": "These weren't themselves checked against measurements. In 356 oxide cells both constants were a median 2% above those of a method in VASP, whose static constant erred by about 25% against measured oxides. That one was 1.6 to 1.8 times too high for five of nine films with much La or Zr, and only 0.4 to 0.6 of the four highest measured constants, those of Nb₂O₅, SrTa₂O₆, LaLuO₃ and a bismuth borate.", "electronic_dielectric_constant": 4.63, "static_dielectric_constant": 26.7, "mean_born_charges_e": {"La": 4.29, "O": -2.57, "Ti": 4.55}}, "run_times": ["r²SCAN+rVV10 relaxation, perturbation theory with a field and Allen–Feldman sums in our DFT code (103 atoms): 686 s on 16 vCPUs (AMD EPYC)."]}